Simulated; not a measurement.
{"property": "hyperfine couplings of a paramagnetic defect, as ESR and ENDOR would see them", "host": "α-quartz SiO₂", "formula": "SiO2", "defect": "Al on a site of Si next to an interstitial F", "symbol": "Al_Si–F_i", "charge": 1, "spin_S": "1/2", "method": "Every coupling is calculated by DFT, and not measured, in the plane-wave PAW program VASP 6.6.1 (a patched build), with the tensors as in Szász, Hornos, Marsman and Gali (Phys. Rev. B 88, 075202). Each is under its method's name: the screened hybrid HSE06; DD-PBE0, an unscreened hybrid with a share of 1/ε∞ = 0.417 of exact exchange (with ε∞ from r²SCAN in our DFT code); the meta-GGA r²SCAN; or the GGA PBEsol. With less exact exchange a trapped carrier tends to spread further. The cell has 144 sites, on r²SCAN's lattice from our DFT code, with the Γ point alone, a cutoff of 400 eV and the PAW files Al_GW, F, O and Si_GW. The starting structure and the spin came from an earlier search over sites, shapes and spins, in r²SCAN and HSE06 in our DFT code. HSE06 relaxed it at that spin, aiming at forces under 0.05 eV/Å. Each method was then made self-consistent at that one structure and spin, from HSE06's orbitals. The contact term includes VASP's perturbative term for the core's polarisation at F and O, which VASP finds with a GGA's potential in every method. It leaves out the frozen core's polarisation at Al and Si. The calculation is scalar-relativistic, with no spin–orbit coupling, and so has no g shift and no orbital term. It has no vibrations either. Nuclear spins, moments and abundances are from EasySpin's table, after Stone (IAEA INDC(NDS)-0658 and 0650).", "lab_check": "For nuclei other than transition-metal guests' own, the method passed its check against 73 measured couplings of 45 centres: HSE06's median error in a coupling's size was 7%, with 65 within 30%. DD-PBE0's was 7%, r²SCAN's 10% and PBEsol's 19%. HSE06's median error in 16 measured quadrupole couplings' sizes was 8%, and 58 of 71 centres had the point group of their source's model. Signs weren't checked, and many of the measured values were read from abstracts or from others' tables. Another 8 measured centres have no finished calculation.", "known_error": "In tests in HSE06 on a few centres, the largest coupling of the atom with the most spin changed by up to 7% in a cell twice as large (5 centres, in SiC, AlN, Si₃N₄ and HfO₂), by up to 3% with a higher cutoff and finer grids (9 centres), and by under 1% when relaxed further (10). In the first two of those tests, weaker couplings changed by up to 11% and 6%. All of those were at the Γ point. For five more centres in smaller cells of InGaZnO₄, In₂O₃ and ZnO, three of them at a mean-value point, the higher cutoff and finer grids changed none by over 4%. In narrower gaps the spin reaches further, and the errors are larger: for Se⁺ in Si, in PBEsol, 512 sites on a mesh changed the nearest Si's coupling by about 20%, and a weaker one by over a factor of two. Each PAW file was tested on a few small radicals or free ions, against all-electron X2C in PySCF in the same functional, with the coupling's operator by our own code. Each isotope below has VASP's error in a for the worst test with s-like spin, and for the worst with pure p or d spin, whose a comes from polarisation alone, where there was such a test. Those errors are percentages of the all-electron HSE06 value, and a positive one lies on the side away from zero. With p or d spin, much of r²SCAN's and PBEsol's difference from HSE06 in a is this error in the core's treatment, so b and the atoms' spins compare the functionals more fairly. The field gradients weren't tested in that way. Quadrupole couplings of B, Zn, Ga, Ge and In may be somewhat off. Searching 61 defects again, with three times the random moves, found a lower state at 7 of their 183 stable charges (4%).", "definitions": "Couplings are for H = S·A·I, with the state's whole spin S, and include the sign of the isotope's magnetic moment. The isotropic part a is the contact term. The axial part b is half of the dipolar principal value of largest size, so an axial tensor has a + 2b along its axis and a − b across it. At g = 2, 28.0 MHz splits a line by 1 mT. Vzz is the electric field gradient's principal value of largest size, and η is |Vxx − Vyy|/|Vzz|. In the methods other than HSE06, b and Vzz are from the principal values whose axes lie nearest to HSE06's. An atom's spin is the net spin, in electrons, of all the space that is nearer to it than to any other atom, so a vacancy's is shared among its neighbours. The parts by angular momentum are those within its PAW sphere, which misses much of a diffuse orbital and can take in some of a neighbour's. Places are in Å from the defect's middle. They and the axes are in the Cartesian frame of the primitive cell below. A small v is a vacancy.", "notes": ["The search met a lower state, at this charge or another, in which the host had rearranged further or another defect had formed. That state wasn't taken as a start.", "DD-PBE0 gathers the spin more tightly, and has a force of 1.6 eV/Å at this structure. In a host that screens so weakly HSE06 can still spread a hole too far.", "The quadrupole coupling of Al may be somewhat too small, through its PAW file."], "structure_in_HSE06": {"in_words": "One Al lies on a 4-fold site of Si, with 4 O at 1.66 to 1.86 Å. One F lies between the sites, with 1 O at 1.41 Å. Those two atoms are 2.60 Å apart.", "atoms_as_element_x_y_z_spin": ["Al -0.99 -0.16 -0.83 -0.01", "F 0.99 0.16 0.83 0.00", "O 0.20 -0.92 0.38 0.00", "O -1.86 -1.47 -1.35 0.01", "O 0.05 0.71 -1.84 0.29", "O -1.72 1.13 0.06 0.54"]}, "spin_on_all_atoms_by_element": {"HSE06": {"Al": -0.01, "F": 0.0, "O": 1.03, "Si": -0.02}, "DD-PBE0": {"Al": -0.02, "F": 0.0, "O": 1.03, "Si": -0.02}, "r²SCAN": {"Al": -0.01, "F": 0.0, "O": 1.03, "Si": -0.02}, "PBEsol": {"Al": -0.01, "F": 0.0, "O": 1.02, "Si": -0.01}}, "isotopes": {"²⁷Al": {"I": "5/2", "γ/2π_MHz/T": 11.103, "Q_barn": 0.1466, "natural_abundance_percent": 100.0, "tests_on_radicals": {"with s-like spin": {"all_electron_a_in_HSE06_MHz": 640, "VASP's_error_percent": {"HSE06": -1, "r²SCAN": -5, "PBEsol": 0}}, "with pure p spin": {"all_electron_a_in_HSE06_MHz": -118, "VASP's_error_percent": {"HSE06": 4, "r²SCAN": 11, "PBEsol": -4}}, "VASP's_error_in_b_in_HSE06_percent": 0}}, "¹⁹F": {"I": "1/2", "γ/2π_MHz/T": 40.078, "natural_abundance_percent": 100.0, "tests_on_radicals": {"with s-like spin": {"all_electron_a_in_HSE06_MHz": 999, "VASP's_error_percent": {"HSE06": -1, "r²SCAN": 7, "PBEsol": 0}}, "with pure p spin": {"all_electron_a_in_HSE06_MHz": 153, "VASP's_error_percent": {"HSE06": 32, "r²SCAN": 205, "PBEsol": 59}}, "VASP's_error_in_b_in_HSE06_percent": 1}}, "¹⁷O": {"I": "5/2", "γ/2π_MHz/T": -5.774, "Q_barn": -0.0256, "natural_abundance_percent": 0.038, "tests_on_radicals": {"with s-like spin": {"all_electron_a_in_HSE06_MHz": -275, "VASP's_error_percent": {"HSE06": 3, "r²SCAN": 15, "PBEsol": 6}}, "with pure p spin": {"all_electron_a_in_HSE06_MHz": -58.8, "VASP's_error_percent": {"HSE06": 5, "r²SCAN": 69, "PBEsol": 19}}, "VASP's_error_in_b_in_HSE06_percent": 2}}, "²⁹Si": {"I": "1/2", "γ/2π_MHz/T": -8.465, "natural_abundance_percent": 4.6832, "tests_on_radicals": {"with s-like spin": {"all_electron_a_in_HSE06_MHz": -416, "VASP's_error_percent": {"HSE06": 1, "r²SCAN": -5, "PBEsol": 2}}, "with pure p spin": {"all_electron_a_in_HSE06_MHz": -145, "VASP's_error_percent": {"HSE06": 3, "r²SCAN": -15, "PBEsol": 8}}, "VASP's_error_in_b_in_HSE06_percent": -1}}}, "about_the_shells": "No symmetry was imposed on the runs. The approximate point group has those of the crystal's operations that keep the nearby atoms within 0.07 Å (0.2 Å in a flexible network, if its bonds match), and the main spins and their couplings within 15%, in HSE06 or on a mesh if one was run. Spins and tensors are averaged over it, since the supercell and its k-point often have less symmetry than the defect. Where they split like nuclei by more than that, the group found is too low. A shell is the nuclei of one element that lie about as far from the defect's middle and whose principal values match within about 5% of the largest, by symmetry or by chance. Its values are their mean, and its place, neighbours and axis are those of one of them. Only the defect's own atoms, those with the most spin and the most strongly coupled are given, and none that lies nearly as close to the defect's image in the next cell. The values are for one frozen structure, whose spin can be gathered on fewer atoms than ESR finds. A real centre that hops or tunnels between like distortions shows their average, and one on another of the host's sites may differ.", "approximate_point_group": "C1", "shells": [{"nucleus": "²⁷Al", "count": 1, "role": "the defect's own", "place_Å": "-0.99 -0.16 -0.83", "from_the_nearest_atom_with_the_most_spin_Å": 1.74, "neighbours": "4 O at 1.66 to 1.86 Å", "spin_on_each_atom": {"HSE06": -0.014, "DD-PBE0": -0.016, "r²SCAN": -0.01, "PBEsol": -0.006}, "spin_in_its_sphere_in_HSE06": {"s": -0.004, "p": -0.009, "d": -0.001}, "isotropic_a_MHz": {"HSE06": -37.4, "DD-PBE0": -45.3, "r²SCAN": -28.3, "PBEsol": -20.1}, "axial_b_MHz": {"HSE06": 1.07, "DD-PBE0": 1.42, "r²SCAN": 0.62, "PBEsol": 0.55}, "principal_values_in_HSE06_MHz": [-38.9, -38.1, -35.3], "axis_of_b_in_HSE06": "-0.65 0.37 0.66", "quadrupole_coupling_eQVzz/h_MHz": {"HSE06": -18.7, "DD-PBE0": -19.6, "r²SCAN": -17.6, "PBEsol": -17.5}, "η_in_HSE06": 0.69}, {"nucleus": "¹⁹F", "count": 1, "role": "the defect's own", "place_Å": "0.99 0.16 0.83", "from_the_nearest_atom_with_the_most_spin_Å": 2.98, "neighbours": "1 O at 1.41 Å", "spin_on_each_atom": {"HSE06": -0.001, "DD-PBE0": -0.002, "r²SCAN": -0.001, "PBEsol": -0.001}, "isotropic_a_MHz": {"HSE06": -4.29, "DD-PBE0": -4.11, "r²SCAN": -4.82, "PBEsol": -3.83}, "core's_part_of_a_in_HSE06_MHz": 0.38, "axial_b_MHz": {"HSE06": 0.87, "DD-PBE0": 1.5, "r²SCAN": 0.62, "PBEsol": 0.61}, "principal_values_in_HSE06_MHz": [-6.02, -4.3, -2.54]}, {"nucleus": "¹⁷O", "count": 1, "role": "the one with the most spin in HSE06", "place_Å": "-1.72 1.13 0.06", "neighbours": "1 Si at 1.66 Å and 1 Al at 1.74 Å", "spin_on_each_atom": {"HSE06": 0.536, "DD-PBE0": 0.715, "r²SCAN": 0.394, "PBEsol": 0.328}, "spin_in_its_sphere_in_HSE06": {"s": 0.008, "p": 0.448}, "isotropic_a_MHz": {"HSE06": -34.9, "DD-PBE0": -55.8, "r²SCAN": -45.2, "PBEsol": -11.9}, "core's_part_of_a_in_HSE06_MHz": 71.5, "axial_b_MHz": {"HSE06": -85.3, "DD-PBE0": -112, "r²SCAN": -62.3, "PBEsol": -50.0}, "principal_values_in_HSE06_MHz": [-205, 50.8, 50.0], "axis_of_b_in_HSE06": "0.66 0.46 -0.59", "quadrupole_coupling_eQVzz/h_MHz": {"HSE06": -8.26, "DD-PBE0": -12.0, "r²SCAN": -5.04, "PBEsol": -3.47}, "η_in_HSE06": 0.95}, {"nucleus": "¹⁷O", "count": 1, "place_Å": "0.05 0.71 -1.84", "from_the_nearest_atom_with_the_most_spin_Å": 2.63, "neighbours": "1 Si at 1.62 Å and 1 Al at 1.69 Å", "spin_on_each_atom": {"HSE06": 0.286, "DD-PBE0": 0.208, "r²SCAN": 0.251, "PBEsol": 0.22}, "spin_in_its_sphere_in_HSE06": {"s": 0.004, "p": 0.244}, "isotropic_a_MHz": {"HSE06": -17.7, "DD-PBE0": -18.7, "r²SCAN": -26.9, "PBEsol": -6.76}, "core's_part_of_a_in_HSE06_MHz": 39.3, "axial_b_MHz": {"HSE06": -46.8, "DD-PBE0": -35.9, "r²SCAN": -40.1, "PBEsol": -33.8}, "principal_values_in_HSE06_MHz": [-111, 29.4, 28.7], "axis_of_b_in_HSE06": "-0.44 0.60 0.66", "quadrupole_coupling_eQVzz/h_MHz": {"HSE06": 5.61, "DD-PBE0": 4.9, "r²SCAN": 4.88, "PBEsol": 4.44}, "η_in_HSE06": 0.38}, {"nucleus": "¹⁷O", "count": 1, "place_Å": "-2.74 1.76 2.28", "from_the_nearest_atom_with_the_most_spin_Å": 2.52, "neighbours": "2 Si at 1.60 to 1.63 Å", "spin_on_each_atom": {"HSE06": 0.099, "DD-PBE0": 0.07, "r²SCAN": 0.107, "PBEsol": 0.101}, "spin_in_its_sphere_in_HSE06": {"s": 0.002, "p": 0.089}, "isotropic_a_MHz": {"HSE06": -12.7, "DD-PBE0": -15.6, "r²SCAN": -15.4, "PBEsol": -6.36}, "core's_part_of_a_in_HSE06_MHz": 14.5, "axial_b_MHz": {"HSE06": -17.5, "DD-PBE0": -13.3, "r²SCAN": -18.2, "PBEsol": -16.4}, "principal_values_in_HSE06_MHz": [-47.8, 4.87, 4.71], "axis_of_b_in_HSE06": "0.09 0.68 0.73", "quadrupole_coupling_eQVzz/h_MHz": {"HSE06": -4.7, "DD-PBE0": -5.15, "r²SCAN": -4.29, "PBEsol": -4.3}, "η_in_HSE06": 0.46}, {"nucleus": "²⁹Si", "count": 1, "place_Å": "-1.72 2.36 1.19", "from_the_nearest_atom_with_the_most_spin_Å": 1.66, "neighbours": "4 O at 1.59 to 1.66 Å", "spin_on_each_atom": {"HSE06": -0.013, "DD-PBE0": -0.013, "r²SCAN": -0.011, "PBEsol": -0.007}, "spin_in_its_sphere_in_HSE06": {"s": -0.003, "p": -0.008, "d": -0.004}, "isotropic_a_MHz": {"HSE06": 23.0, "DD-PBE0": 27.3, "r²SCAN": 21.3, "PBEsol": 16.6}, "axial_b_MHz": {"HSE06": 0.49, "DD-PBE0": 0.65, "r²SCAN": 0.27, "PBEsol": 0.13}, "principal_values_in_HSE06_MHz": [24.0, 23.0, 22.0]}, {"nucleus": "²⁹Si", "count": 1, "place_Å": "0.67 2.05 -2.51", "from_the_nearest_atom_with_the_most_spin_Å": 3.63, "neighbours": "4 O at 1.60 to 1.62 Å", "spin_on_each_atom": {"HSE06": -0.003, "DD-PBE0": -0.002, "r²SCAN": -0.004, "PBEsol": -0.002}, "spin_in_its_sphere_in_HSE06": {"s": -0.001, "p": -0.003}, "isotropic_a_MHz": {"HSE06": 11.2, "DD-PBE0": 9.05, "r²SCAN": 12.3, "PBEsol": 9.79}, "axial_b_MHz": {"HSE06": -0.49, "DD-PBE0": -0.38, "r²SCAN": -0.4, "PBEsol": -0.42}, "principal_values_in_HSE06_MHz": [11.8, 11.6, 10.2], "axis_of_b_in_HSE06": "0.63 0.52 -0.58"}, {"nucleus": "¹⁷O", "count": 1, "place_Å": "-2.22 3.67 0.45", "from_the_nearest_atom_with_the_most_spin_Å": 2.62, "neighbours": "2 Si at 1.59 to 1.63 Å", "spin_on_each_atom": {"HSE06": 0.02, "DD-PBE0": 0.014, "r²SCAN": 0.026, "PBEsol": 0.027}, "spin_in_its_sphere_in_HSE06": {"p": 0.019}, "isotropic_a_MHz": {"HSE06": -0.63, "DD-PBE0": -0.68, "r²SCAN": -1.84, "PBEsol": -0.18}, "core's_part_of_a_in_HSE06_MHz": 3.07, "axial_b_MHz": {"HSE06": -3.9, "DD-PBE0": -3.12, "r²SCAN": -4.66, "PBEsol": -4.5}, "principal_values_in_HSE06_MHz": [-8.44, 3.43, 3.12], "axis_of_b_in_HSE06": "-0.56 0.49 0.67", "quadrupole_coupling_eQVzz/h_MHz": {"HSE06": -5.21, "DD-PBE0": -5.32, "r²SCAN": -4.94, "PBEsol": -4.94}, "η_in_HSE06": 0.13}], "agreement_between_methods": {"about": "Each is against HSE06. The overlap is 1 − Σ|s − s′|/Σ(|s| + |s′|) over all atoms, and is 1 where their spins are the same. The counts and the mean are over the shells above that have a principal value of 5 MHz or more in HSE06, and the mean is of the changes' sizes, in the principal value whose axis lies nearest to that of HSE06's largest.", "DD-PBE0": {"overlap_of_the_atoms'_spins": 0.83, "shells_with_the_same_sign_of_a": "8 of 8", "same_strongest_shell": true, "mean_change_in_the_largest_principal_value_percent": 18}, "r²SCAN": {"overlap_of_the_atoms'_spins": 0.83, "shells_with_the_same_sign_of_a": "8 of 8", "same_strongest_shell": true, "mean_change_in_the_largest_principal_value_percent": 14}, "PBEsol": {"overlap_of_the_atoms'_spins": 0.74, "shells_with_the_same_sign_of_a": "8 of 8", "same_strongest_shell": true, "mean_change_in_the_largest_principal_value_percent": 25}}, "host_crystal": {"space_group": "P3_221", "primitive_cell_Å": ["4.9192 0.0000 0.0000", "-2.4596 4.2602 0.0000", "0.0000 0.0000 5.4160"], "supercell_matrix": [[-2, 1, 0], [-2, -3, 0], [2, 1, 2]], "nearest_image_Å": 13}, "run_times": ["a rough start in PBEsol or PBEsol+U, an HSE06 relaxation, and the couplings in HSE06 and then in the three other methods, in VASP (145 atoms): 6,658 s on 16 vCPUs (AMD EPYC)."]}